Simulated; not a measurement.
{"formula": "MnInZrF7", "space_group": "Cmcm", "property": "phonon spectrum", "method": {"name": "harmonic phonons by finite displacements in r²SCAN+U", "program": "Our DFT code for the forces and phonopy 4.13 for the interpolation, with our own scripts for the force constants and sums", "known_error": "In our tests of r²SCAN, 11 of 136 crystals with a measured structure had an imaginary mode, and in 7 crystals whose lowest mode was at 20i to 73i cm⁻¹, VASP's lay within 9 cm⁻¹ of it."}, "notes": ["The force constants are from frozen waves at 8 distinct wavevectors, on a superlattice that is at least 12 Å across.", "Its magnetic state has less symmetry than its space group, as has any distortion that comes with it, which can split modes, and where it makes two kinds of one named point, the softer is listed.", "The LO–TO splitting is from Born charges and ε∞ found by perturbation theory in our DFT code with PBEsol+U, on the crystal as relaxed in PBEsol+U, with a U of 3.9 eV on Mn, so the longitudinal modes and the highest frequency are less sure than the rest.", "The zone's boundary is listed only where a wave doubles the cell.", "The dispersion's lines are in the reciprocal axes of the conventional cell, and run from Γ up to the wave that doubles the primitive cell. A point with * is interpolated, which is least sure for the lowest branches, and can make a real mode imaginary. At ζ = 0 the longitudinal modes have their shift for that direction. The moments make some equivalent directions unlike. Each line is only one of those, and its indices don't say which.", "A negative frequency is an imaginary one.", "Wavevectors q are in the reciprocal axes of the conventional cell. After ≡ comes the shortest equivalent one.", "The remaining notes are on the crystal's structure and ground state.", "In our tests on five chlorides and bromides, the gap in r²SCAN with a U was up to 1.5 eV too narrow. We have tested no fluoride, whose gap may be several eV too narrow.", "r²SCAN+U can choose the wrong magnetic order, or give one to a crystal that really has none."], "caution": "Some of these results are doubtful; see the notes after them.", "values": {"has_imaginary_modes": true, "most_imaginary_frequency_cm-1": -66, "most_imaginary_at": "q = (1, 0, 0) ≡ (0, 1, 0)", "highest_frequency_cm-1": 587, "optical_frequencies_at_gamma_cm-1": [-58, -54, -30, 7, 37, 41, 45, 48, 53, 56, 71, 77, 80, 82, 96, 106, 119, 123, 123, 135, 139, 149, 155, 180, 185, 186, 190, 202, 204, 210, 228, 244, 253, 268, 286, 294, 297, 302, 321, 328, 334, 366, 366, 368, 374, 407, 411, 418, 420, 429, 458, 469, 485, 498, 534, 576, 585], "frequencies_at_zone_boundary_cm-1": {"q = (1, 0, 0) ≡ (0, 1, 0)": [-66, -32, 5, 28, 33, 34, 40, 42, 46, 58, 68, 76, 77, 78, 85, 94, 99, 103, 113, 116, 120, 121, 142, 146, 148, 149, 151, 165, 177, 181, 187, 191, 220, 237, 243, 247, 270, 276, 276, 295, 317, 334, 335, 338, 365, 365, 372, 401, 417, 422, 430, 431, 441, 486, 487, 491, 517, 537, 572, 586], "q = (1/2, 1/2, 0)": [-56, -44, -7, 28, 38, 39, 47, 47, 58, 61, 63, 66, 74, 76, 78, 83, 90, 112, 114, 123, 126, 137, 151, 162, 172, 176, 178, 180, 189, 190, 194, 197, 199, 203, 208, 224, 286, 288, 293, 294, 304, 308, 324, 331, 354, 363, 390, 392, 425, 430, 433, 438, 467, 469, 482, 489, 489, 557, 573, 585], "q = (1, 0, 1/2) ≡ (0, 1, 1/2)": [-36, -36, 30, 30, 52, 52, 59, 59, 64, 64, 65, 65, 75, 75, 79, 79, 101, 101, 116, 116, 120, 120, 145, 145, 154, 154, 163, 163, 204, 204, 205, 205, 217, 217, 244, 244, 246, 246, 274, 274, 329, 329, 337, 337, 365, 365, 383, 383, 423, 423, 426, 426, 451, 451, 484, 484, 553, 553, 580, 580], "q = (1/2, 1/2, 1/2)": [-17, -17, 28, 29, 33, 33, 50, 50, 56, 56, 64, 64, 83, 83, 89, 89, 92, 92, 129, 129, 139, 139, 159, 159, 177, 177, 188, 188, 190, 190, 197, 197, 199, 199, 238, 238, 243, 243, 292, 292, 305, 305, 327, 327, 359, 359, 388, 388, 427, 427, 437, 437, 451, 451, 474, 474, 556, 556, 580, 580], "q = (0, 0, 1/2)": [10, 10, 22, 22, 45, 45, 48, 48, 55, 55, 55, 55, 60, 60, 71, 71, 79, 79, 127, 127, 132, 132, 144, 144, 151, 151, 191, 191, 205, 205, 207, 207, 209, 209, 250, 250, 284, 284, 291, 291, 300, 300, 331, 331, 366, 366, 371, 371, 409, 409, 419, 419, 443, 443, 476, 476, 569, 569, 585, 585]}, "dispersion_cm-1": {"(ζ, 0, 0)": {"ζ = 0": [-58, -54, -30, 0, 0, 0, 7, 37, 41, 48, 53, 56, 60, 71, 77, 80, 82, 96, 106, 119, 123, 129, 135, 149, 152, 155, 180, 185, 186, 190, 202, 204, 210, 228, 253, 257, 268, 294, 297, 302, 311, 321, 330, 334, 366, 368, 374, 387, 407, 411, 420, 429, 458, 469, 485, 498, 511, 534, 576, 585], "ζ = 1/2*": [-58, -28, -11, 26, 32, 39, 42, 45, 51, 55, 66, 70, 72, 82, 89, 91, 100, 105, 110, 120, 123, 128, 146, 160, 175, 176, 177, 179, 183, 190, 191, 201, 205, 206, 207, 231, 285, 290, 293, 296, 297, 300, 326, 339, 344, 369, 388, 396, 425, 429, 432, 439, 457, 475, 487, 491, 510, 537, 573, 585], "ζ = 1": [-66, -32, 5, 28, 33, 34, 40, 42, 46, 58, 68, 76, 77, 78, 85, 94, 99, 103, 113, 116, 120, 121, 142, 146, 148, 149, 151, 165, 177, 181, 187, 191, 220, 237, 243, 247, 270, 276, 276, 295, 317, 334, 335, 338, 365, 365, 372, 401, 417, 422, 430, 431, 441, 486, 487, 491, 517, 537, 572, 586]}, "(0, ζ, 0)": {"ζ = 0": [-58, -54, -30, 0, 0, 0, 7, 37, 41, 45, 48, 56, 71, 77, 80, 82, 93, 96, 106, 119, 123, 123, 135, 139, 149, 162, 180, 185, 186, 190, 204, 210, 214, 228, 244, 253, 268, 286, 294, 302, 321, 323, 328, 334, 365, 366, 368, 374, 407, 418, 420, 429, 458, 469, 485, 485, 498, 563, 579, 585], "ζ = 1/2*": [-60, -29, -28, 24, 26, 29, 32, 46, 47, 58, 60, 63, 65, 65, 80, 86, 92, 101, 107, 117, 120, 120, 133, 142, 147, 159, 165, 186, 188, 190, 193, 198, 216, 224, 243, 251, 272, 275, 286, 310, 310, 331, 332, 338, 365, 367, 372, 376, 417, 419, 426, 434, 444, 474, 486, 494, 503, 554, 575, 586], "ζ = 1": [-66, -32, 5, 28, 33, 34, 40, 42, 46, 58, 68, 76, 77, 78, 85, 94, 99, 103, 113, 116, 120, 121, 142, 146, 148, 149, 151, 165, 177, 181, 187, 191, 220, 237, 243, 247, 270, 276, 276, 295, 317, 334, 335, 338, 365, 365, 372, 401, 417, 422, 430, 431, 441, 486, 487, 491, 517, 537, 572, 586]}, "(0, 0, ζ)": {"ζ = 0": [-56, -30, 0, 0, 0, 7, 37, 37, 41, 45, 50, 53, 56, 71, 77, 80, 82, 96, 106, 119, 123, 123, 135, 139, 149, 155, 180, 186, 186, 202, 204, 210, 228, 244, 253, 254, 269, 286, 294, 297, 302, 321, 328, 334, 365, 366, 368, 374, 407, 411, 418, 420, 429, 458, 469, 498, 534, 576, 583, 585], "ζ = 1/4*": [-43, -15, 14, 16, 24, 38, 40, 45, 49, 54, 54, 54, 68, 70, 72, 74, 81, 90, 104, 125, 127, 130, 141, 141, 147, 155, 176, 187, 194, 199, 205, 209, 222, 246, 250, 252, 263, 288, 293, 297, 302, 309, 329, 333, 366, 366, 369, 373, 407, 410, 418, 420, 433, 454, 471, 488, 549, 579, 580, 586], "ζ = 1/2": [10, 10, 22, 22, 45, 45, 48, 48, 55, 55, 55, 55, 60, 60, 71, 71, 79, 79, 127, 127, 132, 132, 144, 144, 151, 151, 191, 191, 205, 205, 207, 207, 209, 209, 250, 250, 284, 284, 291, 291, 300, 300, 331, 331, 366, 366, 371, 371, 409, 409, 419, 419, 443, 443, 476, 476, 569, 569, 585, 585]}}, "density_of_states": {"bin_width_cm-1": 40, "percent_of_modes": [7, 14, 9, 9, 9, 7, 4, 7, 6, 5, 6, 5, 3, 2, 4], "percent_imaginary": 2.9}, "mean_frequency_cm-1": null, "zero_point_energy_meV_per_atom": null, "vibrational_entropy_J_per_K_mol_atoms": null, "isochoric_heat_capacity_J_per_K_mol_atoms": null}, "structure": {"cell": {"a": 6.68, "b": 10.944, "c": 8.29}, "sites": [["Mn", "4c", 0, 0.3082, 0.25], ["In", "4a", 0, 0, 0], ["Zr", "4c", 0, 0.6904, 0.25], ["F", "4c", 0, 0.5042, 0.25], ["F", "8f", 0, 0.3003, 0.506], ["F", "8g", 0.1825, 0.848, 0.25], ["F", "8g", 0.1975, 0.141, 0.25]], "relaxed_in": "r²SCAN+U (U = 1.7 eV on Mn)", "starting_structure": "a calculated one from the Open Quantum Materials Database"}, "ground_state": {"method": "r²SCAN+U", "program": "our DFT code", "energy_above_hull_meV_per_atom": 12, "magnetic_order": "antiferromagnetic", "kind_of_order_is_decided_in_this_method": false}, "notes_on_the_results": {"notes": ["There are imaginary modes at 7 of the 8 wavevectors that were calculated. The lowest calculated mode is 66i cm⁻¹ at the zone-boundary point q = (1, 0, 0) ≡ (0, 1, 0). It has 61% of its kinetic energy on In and 39% on F, and moves the atoms mostly along c. So the crystal would distort at 0 K, unless zero-point motion prevents it. Heat can make such a structure stable, which harmonic phonons can't show.", "The optical frequencies at Γ are without the shift of the longitudinal modes, which takes none above the highest.", "The sums over the modes don't count as values, since they need every mode to be real. With every imaginary mode, which is 2.9% of all, taken as a real one of the same size, the sums over the zone give a mean frequency of 232 cm⁻¹, a zero-point energy of 43.1 meV per atom, and at 298 K an entropy of 32.3 and a heat capacity of 21.8 J/(K·mol of atoms).", "The forces are those of its calculated antiferromagnetic order at 0 K.", "The remaining notes are on the crystal's structure and ground state.", "The magnetic order is undecided, since the lowest states are too close to rank with confidence."]}, "run_times": {"this_property": ["Our DFT code, r²SCAN+U single point, 288 runs (spin-polarised): from 13 s (40 atoms, 32 k-points) to 3.2 min (80 atoms, 16 k-points) on 16 vCPUs, summing to 4.8 h.", "Our DFT code, PBEsol+U single point (40 atoms, 24 k-points, spin-polarised): 20 s on 16 vCPUs (Intel Xeon).", "Our DFT code, PBEsol+U relaxation, 2 runs (40 atoms, spin-polarised): 26 s (72 k-points, 2 steps) and 63 s (24 k-points, 6 steps) on 16 vCPUs.", "Our DFT code, PBEsol+U single point with band energies, 2 runs (40 atoms, 72 k-points, spin-polarised): 34 s (bands at 52 k-points) and 61 s (bands at 95 k-points) on 16 vCPUs (AMD EPYC).", "Our DFT code, PBEsol+U DFPT permittivity and Born charges with their ground state (40 atoms, 24 k-points, further k-points of its own for the field's response, spin-polarised): 2.7 min on 16 vCPUs (Intel Xeon).", "phonopy, phonon spectrum and thermal properties from given force constants (20 atoms): 25 s on 4 vCPUs (Intel Xeon).", "phonopy, phonon density of states from given force constants (20 atoms): 8 s on 4 vCPUs (Intel Xeon).", "phonopy, phonon dispersion from given force constants (20 atoms): 2 s on 4 vCPUs (Intel Xeon).", "Together these used 78 vCPU-hours."]}}